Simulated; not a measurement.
{"kind": "the pinning of a ferroelectric domain wall by a point defect", "material": "BaTiO₃", "phase": "the tetragonal perovskite (P4mm), whose non-polar parent is cubic", "condition": "a bulk crystal with a and b held at SrTiO₃'s measured lattice constant (doi:10.1007/s002690000103) and c relaxed, as in an epitaxial film", "wall": "180° wall on (100)", "defect": "Fe in place of Ti, with a charge of −1", "site": "at (0.5, 0.5, 0.5) of the non-polar parent's cell", "method": "Plane-wave PAW DFT at 0 K, with no applied field and no zero-point energy, in our DFT code, whose builds are named with the runs below. The main method is r²SCAN+rVV10, on whose forces the structures were relaxed. The periodic cell has 180 sites and two walls, and is 35 Å long. Its vectors are held at the clean cell's, midway through a step. The defect repeats every 7.8 Å along the wall, one to 65 Å², and every energy is for that area. A uniform background balances its charge, with no correction. Its images make a charged sheet, whose field can attract a wall that is more polarisable than a domain. One wall was put at 4 places, 3.9 Å apart. At each, the defect began on its own site, wherever the switching had carried that, and its diffusion wasn't searched. Deep in a domain the defect lies 9.7 Å or more from either wall. Each time DFT relaxed it, the learned potential PET-MAD then relaxed 11 shaken copies, and DFT tried the lowest other forms that it found, and those from the wall's other places, if any. A wall's stated distance leaves out any slide or lean of under a fifth of a step. At its lowest place, the host's moves and any empty site count from a clean cell whose wall lies only about there, which can shift them by 0.1 Å or more. A climbing elastic band joins each place to the next. It began on the clean wall's path, and on another too where PET-MAD found a lower one from other orders of the moving rows. The wall was held flat, so that all the rows of atoms in one plane reverse together, and PET-MAD proposed the band's steps. A wall that moves row by row meets lower barriers. The values in r²SCAN, PBEsol, LDA and HSE06 are single points on the main method's structures, which tend to agree better than separate relaxations would. In one test such points' barriers in the LDA and HSE06 changed by 15 mJ/m² with the cell's length, or about a fifth of a typical 180° wall's. Our DFT code's energies are on a shifted 3×3×1 k-mesh, where the relaxations and the images of the bands had 2×2×1, at a cutoff of 540 eV (510 in HSE06). Its search for lower electronic states was on for each of those points, and the defect's were spin-polarised.", "numerical_checks": "For 55 cases in AlN, GaN and ZnO, a cell of 1.5 or 2 times the area, with longer columns, changed 54 bindings by 0.012 eV on average (7% of their mean size, and 0.15 eV at most, though some under 0.04 eV rose by half or more), and one by 0.22 eV, or 46% (GaN's N vacancy with a charge of +3, which took another form in the wider cell). But the barrier through the defect, less the clean wall's, fell in 46 of the 47 that have one, on average by about 100% of its mean size, and in nine enough to change its sign. For three defects in PbTiO₃, at 2.25 times the area, those two changes were 27% and 87%. For six at HfO₂'s Pbca wall, at twice the area, they were 7% and 104%, and for a charged vacancy the second changed sign. At another of HfO₂'s (010) walls three bindings fell by 8 to 38%, most for a charged vacancy that had held the wall partway through a step. So barriers, and such bindings, hold only for the cell that is named. Other walls of fluorites, and the niobates, hadn't been compared so. In 16 cases VASP's bindings on the same structures differed by 4% on average. Three times as many shaken copies changed none of 15 defects in AlN, HfO₂ and PbTiO₃ by over 1 meV, but shakes can miss a lower form altogether. Only fluorites can have had such starts, and the method says if they did. ", "series": ["The 180° wall on (100), in BaTiO₃, a bulk crystal with a and b held at SrTiO₃'s measured lattice constant (doi:10.1007/s002690000103) and c relaxed, as in an epitaxial film, with a defect at (0.5, 0.5, 0.5) of the non-polar parent's cell, in a supercell of 180 sites, changing the defect"], "lab_check": "No measured barrier or binding energy was found, nor any directly measured wall energy, so those are unchecked. The check on walls' widths was missed. In the main method PbTiO₃'s 90° wall has a width 2ξ of 3.5 Å, against 10 to 15 Å imaged at room temperature (65 to 77% less), and its energy of 70 mJ/m² is 40% above an estimate from those images (both as quoted in arXiv:cond-mat/0109257). Its 180° wall on SrTiO₃'s lattice goes from −90% to +90% in 1.4 cells, against 2 to 3 (arXiv:2209.01912). BaTiO₃'s 90° wall couldn't be compared, since its unstrained tetragonal phase is unstable at 0 K. PbTiO₃'s c/a is 1.086 in the main method and 1.167 in plain r²SCAN, against 1.064 at room temperature (2 and 10% more; doi:10.1107/S2052520616005114). Fe paired with an oxygen vacancy pins walls more than Nb does, as the hardening of PZT suggests (PMC5458888).", "frame": "The wall lies in the xy plane, with the domain A above it and B below, and a step moves it upwards, so that B grows. From the non-polar parent, A's cations are shifted against its anions towards +x, and B's towards −x, and at a 90° wall both towards +z as well. A row is a line of atoms along x.", "meanings": "The binding energy is how far the lowest of the wall's places lies below the defect deep in the domain that it prefers. It's about zero or negative for a defect that repels the wall. The highest climb is the largest rise from any place to a later one as the wall passes, where steps beyond those calculated are taken to have the clean barrier.", "binding_energy_eV": {"r²SCAN+rVV10": 0.009, "r²SCAN": 0.009, "PBEsol": 0.006, "LDA": 0.005, "HSE06": 0.011}, "energy_deep_in_B_less_that_deep_in_A_eV": {"r²SCAN+rVV10": 0.0, "r²SCAN": 0.0, "PBEsol": 0.0, "LDA": 0.0, "HSE06": 0.0}, "clean_wall's_barrier_eV": {"r²SCAN+rVV10": 0.321, "r²SCAN": 0.337, "PBEsol": 0.335, "LDA": 0.378, "HSE06": 0.435}, "barrier_of_the_step_through_the_defect_upwards_and_downwards_eV": {"r²SCAN+rVV10": [0.186, 0.186], "r²SCAN": [0.197, 0.197], "PBEsol": [0.215, 0.215], "LDA": [0.254, 0.253], "HSE06": [0.248, 0.248]}, "highest_climb_to_pass_the_defect_upwards_and_downwards_eV": {"r²SCAN+rVV10": [0.33, 0.33], "r²SCAN": [0.346, 0.346], "PBEsol": [0.341, 0.341], "LDA": [0.383, 0.383], "HSE06": [0.446, 0.446]}, "agreement": "Every method puts the defect's binding energy to the wall within 0.02 of zero. The methods agree on the sign of the barrier of the step through the defect, as the mean of its two directions, less the clean wall's, and span 36% of the largest value. Every method puts the highest climb to pass the defect, in the harder direction, less the clean wall's barrier within 0.02 of zero.", "as_the_wall_passes": {"states": ["defect deep in A", "wall 5.8 Å below the defect", "top of band 1", "wall 1.9 Å below the defect", "top of band 2", "wall 1.9 Å above the defect", "top of band 3", "wall 5.8 Å above the defect", "defect deep in B"], "energies_eV": {"r²SCAN+rVV10": [0.0, 0.0, 0.307, -0.009, 0.177, -0.009, 0.307, 0.0, 0.0], "r²SCAN": [0.0, 0.0, 0.323, -0.009, 0.188, -0.009, 0.323, 0.0, 0.0], "PBEsol": [0.0, 0.001, 0.323, -0.006, 0.209, -0.005, 0.323, 0.0, 0.0], "LDA": [0.0, 0.001, 0.366, -0.005, 0.249, -0.004, 0.366, 0.0, 0.0], "HSE06": [0.0, 0.0, 0.417, -0.011, 0.237, -0.011, 0.417, 0.0, 0.0]}}, "in_r²SCAN+rVV10": {"clean_wall_energy_mJ_per_m2": 18, "single_domain": {"lattice_Å": {"a": 3.905, "c": 4.159}, "tensile_stress_GPa": {"a": -4.9, "c": 0.0}, "change_of_polarisation_as_the_wall_passes_by_Berry_phases_µC_per_cm2": 86.8}, "deep_in_A": {"Fe in place of Ti": {"distances_to_the_nearest_counter_ions_Å": [1.93, 1.99, 2.0, 2.02, 2.02, 2.41], "Bader_charge": 1.82, "moment_µB": 4.01}, "furthest_move_of_a_host_atom": "O, by 0.13 Å"}, "deep_in_B": {"Fe in place of Ti": {"distances_to_the_nearest_counter_ions_Å": [1.93, 1.99, 2.0, 2.01, 2.02, 2.41], "Bader_charge": 1.82, "moment_µB": 4.01}, "furthest_move_of_a_host_atom": "O, by 0.13 Å"}, "at_the_lowest_of_the_wall's_places": {"Fe in place of Ti": {"distances_to_the_nearest_counter_ions_Å": [1.95, 1.99, 2.0, 2.01, 2.02, 2.4], "Bader_charge": 1.83, "moment_µB": 4.02}, "furthest_move_of_a_host_atom": "O, by 0.13 Å"}}, "from_the_last_filled_level_to_the_first_empty_one_on_the_k-mesh_deep_in_A_deep_in_B_and_at_the_lowest_place_eV": {"r²SCAN+rVV10": [1.64, 1.64, 1.64], "HSE06": [3.24, 3.24, 3.25], "with_the_walls_and_no_defect": {"r²SCAN+rVV10": 2.52, "HSE06": 3.63}}, "structure_in_r²SCAN+rVV10": {"about": "The atoms within 3.9 Å of the defect at the lowest of the wall's places, in Å from it.", "atoms": ["Fe 0.000 0.000 0.000", "O -1.947 0.000 0.002", "O 0.186 1.986 0.005", "O 0.186 -1.986 0.005", "O 0.174 0.000 -2.005", "O 0.121 0.000 2.012", "O 2.401 0.000 -0.002", "Ba -1.917 1.939 1.940", "Ba -1.917 -1.939 1.940", "Ba -1.979 1.939 -1.933", "Ba -1.979 -1.940 -1.933", "Ba 2.153 -1.932 -1.924", "Ba 2.153 1.934 -1.924", "Ba 2.216 -1.934 1.927", "Ba 2.216 1.935 1.927", "Ti 0.003 -0.002 -3.879", "Ti 0.273 0.000 3.884"]}, "run_times": ["r²SCAN+rVV10 relaxation of the unit cell in our DFT code, with starts or steps proposed by the learned potential PET-MAD, and its Berry phases, 2 runs (5 atoms): 30 to 33 s each on 8 vCPUs (AMD EPYC).", "r²SCAN+rVV10 relaxations and elastic bands of a clean wall in our DFT code, with starts or steps proposed by the learned potential PET-MAD (45 atoms): 736 s on 8 vCPUs (AMD EPYC).", "r²SCAN+rVV10 single points in our DFT code, with a search for lower electronic states (45 atoms): 212 s on 8 vCPUs (AMD EPYC).", "r²SCAN+rVV10 relaxations and elastic bands of the clean wall in the defect's cell, in our DFT code, with starts or steps proposed by the learned potential PET-MAD (180 atoms): 1,840 s on 32 vCPUs (AMD EPYC).", "r²SCAN+rVV10 relaxations of the defect with the wall at one place, in our DFT code, with starts or steps proposed by the learned potential PET-MAD, 6 runs (180 atoms): 211 to 287 s each on 32 vCPUs (AMD EPYC).", "r²SCAN+rVV10 relaxations in our DFT code, where the defect's forms at the wall's places differed, from each other's: 8 s on 32 vCPUs (AMD EPYC).", "r²SCAN+rVV10 elastic bands of one step of the wall, in our DFT code, with starts or steps proposed by the learned potential PET-MAD, 3 runs (180 atoms): 848 to 942 s each on 32 vCPUs (AMD EPYC).", "r²SCAN+rVV10 single points in our DFT code, with a search for lower electronic states, 2 runs (180 atoms): 961 to 4,997 s each on 32 vCPUs (AMD EPYC, Intel Xeon).", "r²SCAN single points in our DFT code, with a search for lower electronic states, 2 runs (180 atoms): 653 to 2,446 s each on 32 vCPUs (AMD EPYC).", "PBEsol single points in our DFT code, with a search for lower electronic states, 2 runs (180 atoms): 346 to 2,296 s each on 32 vCPUs (AMD EPYC).", "LDA single points in our DFT code, with a search for lower electronic states, 2 runs (180 atoms): 200 to 2,181 s each on 32 vCPUs (AMD EPYC).", "HSE06 single points in our DFT code, with a search for lower electronic states, 2 runs (180 atoms): 204 to 1,072 s each on one H100."]}